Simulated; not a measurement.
{"formula": "Li6WO6", "space_group": "R-3", "property": "effective masses", "method": {"name": "r²SCAN without spin–orbit coupling or phonons, as the bare bands' conductivity masses, averaged over each edge's carriers at 300 K", "program": "The DFT code and BoltzTraP2 26.3.1", "known_error": "We have no test on bands as narrow as its holes', whose masses depend strongly on the functional, and whose real carriers often hop as small polarons, while in our tests the electrons' masses of 12 semiconductors were 8% off HSE06's."}, "notes": ["A carrier's mass is the harmonic mean over directions.", "The distance to the next band is the least at one k-point, among the states within 0.1 eV of the edge.", "Spin–orbit coupling on its heavy atoms can change the masses markedly.", "Coordinates of k are in the reciprocal axes of the conventional cell.", "The remaining notes are on the crystal's structure and ground state.", "In a wide-gap oxide of Ti, V, Nb, Ta, Mo or W, the gap in r²SCAN is typically 0 to 15% below the measured edge of absorption, by our tests."], "values": {"electron_mass_mₑ": 2.1, "electron_masses_by_direction_mₑ": {"in the ab plane": 2.6, "along c": 1.5}, "electron_density_of_states_mass_mₑ": 4.2, "effective_density_of_conduction_states_at_300_K_per_cm3": 2.2e+20, "conduction_bottom_at": "zone-boundary point k = (0.5, 0.5, 0)", "distance_to_the_next_conduction_band_eV": 0.19, "hole_mass_mₑ": 3.5, "hole_masses_by_direction_mₑ": {"in the ab plane": 3.2, "along c": 4.2}, "hole_density_of_states_mass_mₑ": 13, "effective_density_of_valence_states_at_300_K_per_cm3": 1.2e+21, "valence_top_at": "near k = (0.71, −0.08, 0.17)", "distance_to_the_next_valence_band_eV": 0.06}, "structure": {"cell": {"a": 7.805, "c": 6.94}, "sites": [["Li", "18f", 0.0301, 0.2659, 0.6742], ["W", "3a", 0, 0, 0], ["O", "18f", 0.0601, 0.2256, 0.1594]], "relaxed_in": "r²SCAN", "starting_structure": "a calculated one from the Open Quantum Materials Database"}, "ground_state": {"method": "r²SCAN", "program": "dft", "energy_above_hull_meV_per_atom": 0, "magnetic_order": "none"}, "run_times": {"this_property": ["r²SCAN single point with band energies, 2 runs (13 atoms, 100 k-points): 4 s (bands at 1 k-point) and 8 s (bands at 90 k-points) on 4 vCPUs (AMD EPYC).", "r²SCAN single point with band energies, 4 runs (13 atoms, 100 k-points): from 9 s to 24 s (both of those: bands at 320 k-points) on 16 vCPUs (Intel Xeon), summing to 66 s.", "BoltzTraP2, band interpolation and Boltzmann transport (13 atoms, 7 bands, 505 irreducible k-points): 12 s on 4 vCPUs (AMD EPYC).", "Together these used 19 vCPU-minutes."]}}